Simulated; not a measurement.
{"formula": "BaGaGeH", "space_group": "P3m1", "property": "spontaneous polarisation and its reversal", "method": {"name": "r²SCAN, by the Berry phase along a path from a relaxed non-polar structure, at 0 K", "program": "The DFT code, with our own scripts for that structure, the path, the branch and the barrier", "known_error": "In our tests on 22 ferroelectric phases, the polarisation at 0 K was typically 28% from the one measured at finite temperature and usually too high, by half or more in all five with barriers under 5 meV per atom. At worst it was 6.6 times the measured one in SrBi₂Ta₂O₉ and 3.5 times in Sn₂P₂S₆, or 1.9 and 2.3 times other published values, which we took up only after seeing those misses. No measurement tests the barrier or the field."}, "notes": ["The polarisation is the change from the reference, a non-polar structure halfway to the reversed crystal, on the one branch that the Berry phase follows over 6 points of a path from there to the crystal, which are interpolated and not relaxed. It is the charge that this route carries, and one that moves other atoms, or turns whole molecules, can give another size or the opposite sign.", "The reference was relaxed with its symmetry held, and is given with its own axes, origin and order of sites.", "The shifts of the crystal's sites run from the reference to the crystal, and are measured from the mean of the H atoms.", "The reference is the top of the path. Another route could be easier.", "The ideal field comes from the path's steepest slope of the energy against the polarisation, with the whole crystal turning over at once. Real crystals switch at far lower fields, by moving the walls between domains, if they don't break down first.", "The search went on to far references, which take a large shear, or a shift of over 1.2 Å for some atom or 0.56 Å as a root mean square.", "References were sought only in the crystal's primitive cell. An antipolar order that needs a larger cell wasn't tried, and could lie far lower, even below the crystal."], "values": {"spontaneous_polarisation_μC_per_cm2": 37.6, "switching_barrier_upper_bound_meV_per_atom": 88.2, "polar_well_depth_upper_bound_meV_per_atom": 88.2, "ideal_switching_field_upper_bound_MV_per_cm": 26.9, "its_components_along_the_axes_μC_per_cm2": {"c": -37.6}, "quanta_between_branches_μC_per_cm2": {"c": 98.9}, "shifts_along_the_polarisation_Å": {"Ba": 0.65, "Ga": 0.9, "Ge": 0.38, "H": 0.0}, "reference_band_gap_eV": 0.3, "reference_energy_above_the_crystal_meV_per_atom": 88.2, "reference_structure": {"space_group": "P-6m2", "cell": {"a": 4.3, "c": 5.308}, "sites": [["Ba", "1a", 0, 0, 0], ["Ga", "1d", "1/3", "2/3", 0.5], ["Ge", "1f", "2/3", "1/3", 0.5], ["H", "1c", "1/3", "2/3", 0]]}}, "structure": {"cell": {"a": 4.326, "c": 5.252}, "sites": [["Ba", "1a", 0, 0, 0], ["Ga", "1b", "1/3", "2/3", 0.4523], ["Ge", "1c", "2/3", "1/3", 0.5525], ["H", "1b", "1/3", "2/3", 0.1246]], "relaxed_in": "r²SCAN", "starting_structure": "a calculated one from the Materials Project"}, "ground_state": {"method": "r²SCAN", "program": "dft", "energy_above_hull_meV_per_atom": 0, "magnetic_order": "none"}, "notes_on_the_results": {"notes": ["The path has a gap at every point that was calculated.", "A far one, in space group P2/m, lies 565 meV per atom above the crystal. It gives no polarisation, since it has no gap, or one under 0.15 eV, in r²SCAN (whose gaps are usually too narrow).", "The remaining notes are on the crystal's structure and ground state.", "At its size, the gap in r²SCAN is typically 20 to 40% too narrow, by our tests, and can be under half the real one."]}, "run_times": {"this_property": ["r²SCAN relaxation, 2 runs (4 atoms): 9 s (294 k-points, 5 steps) and 38 s (240 k-points, 16 steps) on 4 vCPUs (AMD EPYC).", "r²SCAN relaxation, 2 runs (4 atoms): 11 s (392 k-points, 5 steps) and 35 s (2,184 k-points, 7 steps) on 16 vCPUs (AMD EPYC).", "r²SCAN single point (4 atoms, 567 k-points): 6 s on 4 vCPUs (AMD EPYC).", "r²SCAN single point with band energies, 2 runs (4 atoms, 294 k-points): 5 s (bands at 8 k-points) and 8 s (bands at 134 k-points) on 4 vCPUs (AMD EPYC).", "r²SCAN single point with Berry-phase polarisation, 6 runs (4 atoms, 1,859 k-points): 13 to 18 s each on 4 vCPUs (AMD EPYC), summing to 95 s.", "Together these used 23 vCPU-minutes."]}}